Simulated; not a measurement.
{"title": "CCl₄(g) → CCl₃* + Cl*, at two bonded surface atoms (bare Ga and bare Sb) on GaSb(110)", "sort": "dissociative adsorption", "process": "epitaxy on GaSb from the vapour, or its doping, pretreatment or contamination", "equation": "CCl₄(g) → CCl₃* + Cl*", "surface": "GaSb(110): unreconstructed, and the face of cleavage rather than the usual one of growth. It is clean. The site is two bonded surface atoms (Ga and Sb), which are bare. In the equation, * marks a group on the surface.", "molecules": ["carbon tetrachloride"], "series": [{"series": "dissociative adsorption, as the reaction changes (crystal: GaSb; face: (110); cover of the other sites: none; at two bonded surface atoms (bare Ga and bare Sb))", "what_changes": "the reaction", "here": "CCl₄(g) → CCl₃* + Cl*"}, {"series": "dissociative adsorption, as the crystal changes (reaction: CCl₄(g) → CCl₃* + Cl*; face: (110); cover of the other sites: none; site: two bonded surface atoms)", "what_changes": "the crystal", "here": "GaSb, at two bonded surface atoms (bare Ga and bare Sb)"}], "method": {"slab": "The slab has 5 atomic layers, and was built at the bulk's r²SCAN+rVV10 lattice constants. Its lowest layer is held, as is the underside's ending of H. The top's reconstruction and cover were chosen, and weren't tested against others. For this record DFT relaxed all but the 24 held atoms of the slab's 72 (Ga₃₀Sb₃₀H₁₂), in a periodic cell of 12.95 by 12.21 Å at 90° (1.58 nm²) that is 27.5 Å high.", "dft": "Plane-wave PAW DFT in our DFT code, with a cutoff of 510 eV (around which the plane waves fade out), a 2×2 mesh of k-points shifted from Γ by 0.5 and 0.5 of a step, Gaussian smearing of 0.02 eV and a dipole correction. Each gas is one molecule in a box, at the same cutoff. Structures were converged on r²SCAN+rVV10's own forces, to 0.03 eV/Å unless a doubt says otherwise, by our optimiser, in which a learned potential only chooses the next point. Each energy is then a single point with a search for lower electronic states, magnetic ones included. The values in HSE06-D3(BJ), rev-vdW-DF2, RPBE and ωB97M-V are such single points on r²SCAN+rVV10's structures, and not those methods' own minima or saddles. RPBE has no dispersion term, so can put a state that dispersion binds, as it does a large adsorbed molecule, far too high.", "search": "Paths were searched with the potential PET-MAD (PET-MAD-S 1.6, learned from r²SCAN without spin), with D3(BJ) added. From 2 choices of reacting atoms it relaxed 282 poses with the bonds half made, tried to climb from 0 of them to saddles, and drove the bonds from 30 other starts, and found 8 paths, repeats included. The choices were of these sorts: CCl₃ goes to the Ga atom and Cl to the Sb atom; CCl₃ goes to the Sb atom and Cl to the Ga atom. One of the lowest paths was then tried in DFT. A path, or another reaction altogether, may exist.", "zero_point_terms": "They are harmonic, from the vibrations of 11 atoms at and around the reacting bonds, with all the others held. Each is for r²SCAN+rVV10's own states, and needn't suit a method whose value is between others.", "warnings": "The optimiser's points go through the program's interface for dynamics, which can warn of a trajectory's energy whenever the search jumps to an unrelated structure. A real change of electronic state at a given structure shows against its single point, and is then listed as a doubt."}, "known_errors": ["This sort of step missed our check against measurements. Against 3 measured activation energies of hydrides' and HCl's sticking on Si(001) and Ge(001), with zero-point terms added and the lowest of our mechanisms for each, r²SCAN+rVV10 was off by 0.33 eV on average (98% of their mean size), and too low in each. On the same structures the error was 0.26 eV (77%) in HSE06-D3(BJ), 0.21 eV (62%) in rev-vdW-DF2, 0.19 eV (57%) in RPBE. An apparent activation energy of sticking is only a rough measure of the saddle's energy from the gas.", "In 94 random steps of this kind, a second search with two to four times the tries found a path more than 0.1 eV lower, or one with no barrier, in 6, where barriers averaged 1.0 eV. Six slower ones hadn't ended, and neither search can find a mechanism that wasn't among its routes.", "On our structures, mostly of non-metals, VASP's single points repeated 133 of r²SCAN+rVV10's barriers to 0.008 eV on average (1% of their mean size), and 159 reaction energies to 0.012 eV (1%). A finer k-mesh moved such values by under 0.01 eV on average (under 1%), and by 0.17 eV at most.", "Energies are electronic ones, extrapolated to no smearing, with no zero-point, thermal or entropy terms and no spin–orbit coupling. They hold for this slab and coverage, and the slab's size wasn't varied for this case."], "reacting_bonds": {"where_the_product's_search_began": "CCl₃ goes to the Sb atom and Cl to the Ga atom", "bonds_to_form": ["C73–Sb4", "Cl74–Ga8"], "bonds_to_break": ["C73–Cl74"]}, "outcome": "No path for this step was found, so the barrier is unknown. One search ended thus: “The search hadn't ended after 540 DFT calculations.” The product is the lowest that a separate search with the potential found, relaxed by DFT.", "values": [{"quantity": "barrier", "definition": "No path was found.", "eV": null}, {"quantity": "adsorption energy", "definition": "The energy of the adsorbed complex less that of the reactants apart. It's negative where the gas binds, before it reacts. Only places near the reacting sites were searched.", "eV": {"r²SCAN+rVV10": -0.43, "HSE06-D3(BJ)": -0.56, "rev-vdW-DF2": -0.36, "RPBE": 0.29, "ωB97M-V": -0.51}, "agreement": "The slab's 4 methods with dispersion agree on the sign, and span 0.20 eV, or 47% of r²SCAN+rVV10's value. RPBE, without dispersion, has the opposite sign to r²SCAN+rVV10.", "zero_point_term_to_add_eV": {"r²SCAN+rVV10": 0.01}}, {"quantity": "reaction energy", "definition": "The energy of the surface after the step less that of the reactants apart. It's negative where the step releases energy.", "eV": {"r²SCAN+rVV10": -2.11, "HSE06-D3(BJ)": -2.31, "rev-vdW-DF2": -1.88, "RPBE": -0.95, "ωB97M-V": -2.22}, "agreement": "The slab's 4 methods with dispersion agree on the sign, and span 0.43 eV, or 20% of r²SCAN+rVV10's value. RPBE, without dispersion, has the same sign as r²SCAN+rVV10.", "zero_point_term_to_add_eV": {"r²SCAN+rVV10": 0.0}}], "states": {"about": "All of these are r²SCAN+rVV10's, unless a key names another method. An atom's number is its place in the cell, and a bonded neighbour is any atom within about 1.3 times the sum of the covalent radii, which at a saddle can be a mere contact. Energies count from the surface before the step, with any arriving gas far away. A slab's gap and edges are those of the whole thin slab at its k-points, surface states and underside included, so they aren't the material's own. Those points omit Γ, so they can overstate even the slab's gap, and serve only to compare states. Where a molecule has no bound empty level, its LUMO is a state of its box. The dipole is the whole cell's, and is positive where its positive end is on top.", "in_order": [{"state": "the surface before the step", "is": "a minimum", "bonded_neighbours_Å": {"Sb4": "Ga7 2.63, Ga8 2.63, Ga16 2.67", "Ga8": "Sb20 2.61, Sb5 2.63, Sb4 2.63"}, "bader_charges_e": {"Sb4": -0.29, "Ga8": 0.33}, "gap_eV": {"r²SCAN+rVV10": 1.35, "HSE06-D3(BJ)": 1.69}, "band_edges_from_the_vacuum_eV": {"r²SCAN+rVV10": {"highest_filled": -5.06, "lowest_empty": -3.72}, "HSE06-D3(BJ)": {"highest_filled": -5.2, "lowest_empty": -3.51}}, "dipole_e_Å": 0.03}, {"state": "the arriving gas", "is": "a molecule of CCl₄", "lengths_Å": {"C73–Cl74": 1.77}, "bonded_neighbours_Å": {"C73": "Cl74 1.77, Cl76 1.77, Cl77 1.77, Cl75 1.77", "Cl74": "C73 1.77"}, "bader_charges_e": {"C73": 0.54, "Cl74": -0.13}, "homo_lumo_gap_eV": {"r²SCAN+rVV10": 5.31, "HSE06-D3(BJ)": 6.55}}, {"state": "the adsorbed complex", "is": "a minimum off the path, the lowest that was found with the gas whole, which may lie at another site", "energy_eV": -0.43, "lengths_Å": {"C73–Cl74": 1.8, "Cl74–Ga8": 2.97, "Cl74–Sb11": 3.8}, "bonded_neighbours_Å": {"Ga8": "Sb20 2.63, Sb4 2.64, Sb5 2.64", "Sb11": "Ga3 2.62, Ga2 2.63, Ga23 2.67", "C73": "Cl77 1.76, Cl75 1.76, Cl76 1.76, Cl74 1.80", "Cl74": "C73 1.80"}, "bader_charges_e": {"Ga8": 0.38, "Sb11": -0.3, "C73": 0.53, "Cl74": -0.19, "sum over the atoms from the gas": -0.04}, "gap_eV": {"r²SCAN+rVV10": 1.35, "HSE06-D3(BJ)": 1.71}, "dipole_e_Å": 0.23}, {"state": "the surface after the step", "is": "a minimum", "energy_eV": -2.11, "lengths_Å": {"C73–Sb4": 2.24, "Cl74–Ga8": 2.2, "C73–Cl74": 4.61}, "bonded_neighbours_Å": {"Sb4": "C73 2.24, Ga7 2.65, Ga16 2.66, Ga8 2.74", "Ga8": "Cl74 2.20, Sb5 2.63, Sb20 2.65, Sb4 2.74", "C73": "Cl76 1.77, Cl75 1.79, Cl77 1.79, Sb4 2.24", "Cl74": "Ga8 2.20"}, "bader_charges_e": {"Sb4": 0.12, "Ga8": 0.7, "C73": 0.13, "Cl74": -0.64, "sum over the atoms from the gas": -1.12}, "gap_eV": {"r²SCAN+rVV10": 1.35, "HSE06-D3(BJ)": 1.71}, "band_edges_from_the_vacuum_eV": {"r²SCAN+rVV10": {"highest_filled": -5.33, "lowest_empty": -3.99}, "HSE06-D3(BJ)": {"highest_filled": -5.49, "lowest_empty": -3.78}}, "dipole_e_Å": -0.22}]}, "structures": {"about": "Positions in Å of the reacting groups and the atoms that hold them, with the vacuum along +z. The slab is periodic in its plane, so two bonded atoms may be printed a cell apart. The minima and saddles are r²SCAN+rVV10's.", "the surface before the step": "Sb4 2.16 4.27 16.28; Sb5 6.48 4.27 16.28; Ga7 0.00 5.57 15.53; Ga8 4.32 5.57 15.53; Ga16 2.16 3.00 13.93; Sb20 4.32 7.57 13.85", "the surface after the step": "Sb4 2.21 4.60 15.83; Sb5 6.51 4.24 16.33; Ga7 -0.22 5.64 15.55; Ga8 4.57 5.99 16.01; Ga16 2.17 2.90 13.79; Sb20 4.33 7.52 13.87; C73 2.09 3.26 17.63; Cl74 4.34 7.29 17.76; Cl75 3.56 2.24 17.71; Cl76 2.02 4.28 19.08; Cl77 0.65 2.20 17.59"}, "run_times": ["relaxations with the learned potential PET-MAD and D3(BJ) (72 atoms): 19 s on 8 vCPUs (AMD EPYC).", "search for the step's paths with the learned potential PET-MAD and D3(BJ), 2 runs (77 atoms): 2,357 to 3,419 s each on 16 vCPUs (AMD EPYC).", "r²SCAN+rVV10 relaxation in our DFT code, with the learned potential PET-MAD choosing the steps, 8 runs (72 to 77 atoms): 70 to 318 s each on 16 vCPUs (AMD EPYC, Intel Xeon).", "r²SCAN+rVV10 single point in our DFT code, with a search for lower electronic states, 8 runs (72 to 77 atoms): 127 to 266 s each on 16 vCPUs (AMD EPYC, AMD EPYC 9755, Intel Xeon, Intel Xeon 6975P-C).", "r²SCAN+rVV10 relaxation of a molecule in our DFT code, with the learned potential PET-MAD choosing the steps (5 atoms): 31 s on 8 vCPUs (Intel Xeon).", "r²SCAN+rVV10 single point of a molecule in our DFT code, with a search for lower electronic states (5 atoms): 38 s on 8 vCPUs (Intel Xeon).", "r²SCAN+rVV10 search for saddles and their ends in our DFT code, with the learned potential PET-MAD choosing the steps, 2 runs (77 atoms): 19,852 to 27,153 s each on 16 vCPUs (AMD EPYC, Intel Xeon).", "search for the lowest product with the learned potential PET-MAD and D3(BJ) (77 atoms): 248 s on 16 vCPUs (AMD EPYC).", "rev-vdW-DF2 single point of a molecule in our DFT code, with a search for lower electronic states (5 atoms): 46 s on 8 vCPUs (Intel Xeon).", "RPBE single point of a molecule in our DFT code, with a search for lower electronic states (5 atoms): 25 s on 8 vCPUs (Intel Xeon).", "HSE06-D3(BJ) single point of a molecule in our DFT code, with a search for lower electronic states (5 atoms): 46 s on 8 vCPUs (Intel Xeon).", "ωB97M-V single point of a molecule in our DFT code, with a search for lower electronic states (5 atoms): 132 s on 8 vCPUs (Intel Xeon).", "rev-vdW-DF2 single point in our DFT code, with a search for lower electronic states, 6 runs (72 to 77 atoms): 83 to 195 s each on 16 vCPUs (AMD EPYC, AMD EPYC 9755, Intel Xeon).", "RPBE single point in our DFT code, with a search for lower electronic states, 6 runs (72 to 77 atoms): 78 to 195 s each on 16 vCPUs (AMD EPYC, AMD EPYC 9755, Intel Xeon).", "HSE06-D3(BJ) single point in our DFT code, with a search for lower electronic states (72 atoms): 1,470 s on 16 vCPUs (Intel Xeon).", "a run of our DFT code that needed more memory (72 atoms): 1,702 s on 16 vCPUs (Intel Xeon).", "ωB97M-V single point in our DFT code, with a search for lower electronic states, 6 runs (72 to 77 atoms): 82 to 100 s each on one H100.", "HSE06-D3(BJ) single point in our DFT code, with a search for lower electronic states, 5 runs (72 to 77 atoms): 26 to 35 s each on one H100.", "r²SCAN+rVV10 force constants by finite differences in our DFT code, 6 runs (72 to 77 atoms): 545 to 2,331 s each on 16 vCPUs (AMD EPYC, AMD EPYC 9755, Intel Xeon).", "r²SCAN+rVV10 force constants by finite differences in our DFT code (5 atoms): 193 s on 8 vCPUs (Intel Xeon)."]}